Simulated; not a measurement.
{"property": "core-level binding energies and their shifts (XPS)", "surface": "Si₀.₅Ge₀.₅(100)-(2×1), with one H on each dimer atom", "species": "BH3 (borane), adsorbed whole. Its B is bonded to 1 H and 1 Si of the surface.", "structure_from": "r²SCAN+rVV10 in our DFT code relaxed it, after a search with a learned potential. It's the lowest structure found in which the adsorbate stays whole, and its reactions, which may lead lower, weren't searched for. In that functional it lies at -0.89 eV from the clean slab and the free adsorbate.", "series": ["Core levels after adsorption of compounds of B on Si₀.₅Ge₀.₅(100)-(2×1), with one H on each dimer atom, changing the ligands", "Core levels after adsorption of the compounds MH3 on Si₀.₅Ge₀.₅(100)-(2×1), with one H on each dimer atom, changing the central atom M"], "slab": "The slab was cut from the bulk crystal, with 7 atomic layers and an H-capped back. The lowest 2 layers and their H are held. Here its cell has 28 Si, 28 Ge, 27 H and B in all, on 1.22 nm², which makes 0.82 of the added species per nm². The alloy is one random arrangement, with each layer half Ge and every dimer Si–Ge, whereas Ge gathers at a real face.", "definition": "A binding energy is the energy that takes one electron out of that atom's core shell, with the other electrons relaxed and the nuclei held, as in the main line of an X-ray photoelectron spectrum (XPS). It counts from the clean face's vacuum level, with the substrate's own lines held where they are on the clean face, as spectra are aligned in practice. A measured spectrum counts from the sample's Fermi level, and so lies several eV lower, so it's the distances between the lines here, the substrate's included, that compare with one. A shift is this line less the other, so that a positive one is a higher binding energy. Its initial-state part is the change in the depth of the shell's Kohn–Sham level without a hole, and its final-state part is the rest, which is negative where the hole is better screened. Satellites, multiplets and vibrations are left out.", "method": "Plane-wave PAW DFT in VASP 6.6.1, in r²SCAN, HSE06 and PBEsol, all on that one structure, with a cutoff of 450 eV, real-space projectors, Gaussian smearing of 0.05 eV, a shifted 2×2 mesh, and the Coulomb kernel cut off across the vacuum. The PAW files are Si_GW, Ge_d, H and B. Each energy is the difference of two self-consistent total energies, with and without the hole (ΔSCF). The hole is spherical and has no spin, and the rest of the core is frozen. The runs have no spin. The electron leaves the slab. Our own classical correction turns the thin slab, with a hole in every cell, into a thick solid with one hole. It treats the hole as a charge in a layered dielectric (after Komsa and Pasquarello, Phys. Rev. Lett. 110, 095505, 2013), whose permittivity is the slab's own answer to a field in r²SCAN. With a hole the bands' fillings are held, with few or no empty bands, so VASP's warnings of too few bands and of their order are expected. The energy is minimised until a step gains under 3 meV, or for at most 16 steps (twice, if those still gain over 30), in PBEsol from the ground state's orbitals, and then in each other functional from the last one's. That aims at the state which grows out of the ground state, though where the hole pulls an empty level down, electrons can drift into it. Ge's 3d shell is in the valence, so a hole in its 3p shell stands in for one in 3d. HSE06 took one point of that mesh, plus r²SCAN's change from there to the whole mesh. Charges are Bader's, from critic2, and count the hole's own. They're only a rough guide to a shift, since a hole makes its atom's basin swell, and the border between two atoms of one element moves easily. So a species' gain of Bader electrons overstates what the hole draws from the slab, most of all where its atom is bonded to the surface. A bond here is a distance within about 0.4 Å of the sum of two covalent radii.", "scale": "The calculation gives only differences, so each functional is made to match one measured line of each element, which no shift depends on: B 1s at 199.98 eV in BCl3 gas (as given by Beach, 1985); Si 2p3/2 at 107.1 eV in SiH4 gas (our estimate from the 107.3 eV that Ozaki et al., 2016 give for Si 2p, which we take for the doublet's centre); Ge 3d5/2 at 36.85 eV in GeH4 gas (our estimate from the unresolved doublet's 36.9 eV in Perry and Jolly, 1973, on a later calibration).", "known_errors": "Our lab check was on bare and ended faces of Si, Ge, diamond and SiC, small organic molecules on Si and Ge, and bare III–V faces. r²SCAN missed 31 measured shifts between two lines of one element in one sample by 0.12 eV on average, or 25% of their mean size (HSE06 by 0.12 eV and PBEsol by 0.14 eV), and by 0.6 at most, and had the right sign in 24 of the 25 of 0.2 eV or more. It missed 6 distances between lines of unlike elements by 0.17 eV on average, or 0.06% (HSE06 by 0.16 eV and PBEsol by 0.24 eV), and by 0.3 at most. In a change of those from one species or surface to another it missed by 0.23 eV, or 25% of the changes' mean size. That met our own marks. It had no case like this one, with such a species on this sort of substrate, so these values' errors may be larger. On the molecules by which we chose the PAW files, r²SCAN's shifts differed on average from those of all-electron PySCF, whose whole core relaxes, by 0.10 eV for B (3%; 5 molecules; 0.12 eV in the final-state part alone), 0.18 eV for Si (7%; 6 molecules; 0.11 eV in the final-state part alone) and 0.04 eV for Ge (1%; 5 molecules; 0.10 eV in the final-state part alone). In tests on a few insulators and semiconductors, a line moved by 0.03 eV on average and 0.16 at most with the holes twice as far apart, at the same coverage (21 holes, in PBEsol); by 0.03 eV on average and 0.10 at most with a thicker slab (9 holes, in PBEsol); by 0.01 eV on average and 0.08 at most with a finer k-mesh (15 holes, in PBEsol); by 0.03 eV on average and 0.13 at most with a cutoff of 600 eV and exact projectors (9 holes, in r²SCAN). Between our thin slabs of one compound, the distance of the substrate's own lines from each other varies by up to about 0.4 eV (0.7 in SrTiO₃). No shift of a surface species from a free molecule was checked against measurements, and such a one also has the error of the face's vacuum level. The lines are for this coverage, and include the field of the species in the other cells. In three PBEsol tests outside metals, a quarter of the coverage moved a line by 0.14 to 0.37 eV, or 14 to 27% of the species' change to the vacuum level. A line also depends on its structure: bonds 0.02 Å shorter moved one molecule's Hf 4f by 0.22 eV.", "substrate": {"about": "Its own lines are of a hole on one atom near the clean slab's middle, which is only 4 Å under its outermost atoms, moved by their initial-state shifts to the mean of that element's atoms there.", "binding_energy_eV": {"Si 2p3/2": {"r²SCAN": 103.95, "HSE06": 104.0, "PBEsol": 104.08}, "Ge 3d5/2": {"r²SCAN": 33.63, "HSE06": 33.68, "PBEsol": 33.69}}, "standard_deviation_of_those_atoms'_levels_in_r²SCAN_eV": {"Si": 0.18, "Ge": 0.12}, "electronic_permittivity_in_the_slab's_middle_in_r²SCAN": 12.3, "change_of_the_vacuum_level_from_the_clean_face's_in_r²SCAN_eV": 0.23}, "lines": [{"line": "B 1s", "atom": "B1", "which_is": "B in BH3, bonded to 4 H, and to Si of the surface", "atoms_like_it_with_itself": 1, "bond_lengths_ang": {"H": [1.2, 1.2, 1.22, 1.31], "surface Si": [2.23]}, "height_over_the_clean_face's_outermost_heavy_atom_ang": 1.6, "binding_energy_eV": {"r²SCAN": 192.98, "HSE06": 192.8, "PBEsol": 193.13}, "shifts": [{"from": "free BH3's B bonded to 3 H", "eV": {"r²SCAN": -4.86, "HSE06": -4.89, "PBEsol": -5.06}, "initial-state_part_in_r²SCAN_eV": -1.2, "final-state_part_in_r²SCAN_eV": -3.66}], "in_r²SCAN": {"bader_charge_without_and_with_the_hole_e": [1.7, -0.16], "species'_gain_of_bader_electrons_with_the_hole": 0.29, "correction_for_the_hole's_images_already_included_eV": 2.53}}, {"line": "Si 2p3/2", "atom": "Si2", "which_is": "surface Si bonded to H, 2 Si and Ge, and to B of the species", "atoms_like_it_with_itself": 1, "bond_lengths_ang": {"H": [1.64], "Si": [2.34, 2.35], "Ge": [2.49], "species B": [2.23]}, "height_over_the_clean_face's_outermost_heavy_atom_ang": -0.2, "binding_energy_eV": {"r²SCAN": 104.84, "HSE06": 104.93, "PBEsol": 104.88}, "shifts": [{"from": "the substrate's own line", "eV": {"r²SCAN": 0.89, "HSE06": 0.93, "PBEsol": 0.8}, "initial-state_part_in_r²SCAN_eV": 0.64, "final-state_part_in_r²SCAN_eV": 0.25}], "in_r²SCAN": {"bader_charge_without_and_with_the_hole_e": [0.58, -0.51], "correction_for_the_hole's_images_already_included_eV": 2.28}}], "agreement_of_the_functionals": {"shifts_whose_sign_they_agree_on": 2, "shifts_whose_sign_they_disagree_on": 0, "their_mean_span": "0.17 eV, or 6% of the shifts' mean size"}, "clean_face's_top_atoms'_binding_energies_in_r²SCAN_eV": ["Si bonded to H and 3 Ge, 0.0 Å deep: 104.17", "Si bonded to H, Si and 2 Ge, 0.1 Å deep: 104.14", "Si bonded to H, 2 Si and Ge, 0.1 Å deep: 104.13", "Si bonded to Si and 3 Ge, 1.3 Å deep: 103.95"], "structure": {"about": "In Å, with z along the outward normal. The atoms with lines are numbered, and the rest of the species and the slab's nearest atoms follow.", "cell_ang": [[11.067, 0.0, 0.0], [0.0, 11.067, 0.0], [0.0, 0.0, 22.0]], "atoms": ["B1 0.00 0.00 0.00", "Si2 0.94 -0.96 -1.78", "H 0.96 -0.88 -0.14", "H -0.41 0.40 -1.08", "H -0.83 -0.65 0.56", "H 0.61 0.86 0.57", "Si -0.82 -2.03 -2.90", "Si 1.97 0.76 -2.99", "Ge 2.72 -2.70 -1.67", "H -2.39 2.44 -0.17", "H 3.32 1.98 -0.20", "H 3.11 -3.02 -0.21", "H -2.20 -3.45 -0.23", "Ge -2.80 2.78 -1.61", "Si 3.27 -0.56 -4.43", "Ge 0.48 -3.30 -4.43"]}, "run_times": ["the ground state of a slab in VASP, in PBEsol and then r²SCAN, with its answer to a field (84 atoms): 924 s on 16 vCPUs (Intel Xeon).", "the ground state of a slab in VASP, in PBEsol and then r²SCAN and then HSE06 (84 atoms): 1,362 s on 16 vCPUs (AMD EPYC).", "a core hole of a slab in VASP, in PBEsol and then r²SCAN, 2 runs (84 atoms): 249 to 444 s each on 16 vCPUs (AMD EPYC, Intel Xeon).", "a core hole of a slab in VASP, in PBEsol and then r²SCAN and then HSE06, 2 runs (84 atoms): 778 to 794 s each on 16 vCPUs (AMD EPYC)."]}